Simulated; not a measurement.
{"material": "amorphous SiO₂/largely crystalline HfO₂ with an oxide layer of 75% Ba and 25% Ca", "family": "dipole layers between amorphous silica and largely crystalline hafnia", "design": {"dopant": "Ca", "codopant": "Ba", "share": 75}, "added_cations_1e14_per_cm2": {"Ba": 5.44, "Ca": 1.81}, "method": "Learned potentials made this structure. NEP89 quenched the two films, and PET-MAD relaxed them, and then, with every mass set to 25 u, melted the middle of the stack at 5000 K, held it at 3200 K for 4.5 ps, cooled it to 1400 K in 9 ps and then to 100 K, and relaxed it. r²SCAN at 500 eV (PAW, Γ point, dipole correction) then relaxed it for up to 12 steps, towards 0.12 eV/Å. Atoms tagged 0 stayed where the potentials put them, and those tagged 2 moved as one body. The undoped stacks' and crystalline oxides' values were calculated beforehand in the DFT code, with the same PAW files. A threshold shift is the vacuum step of a blank, which is the same stack with a layer of HfO₂, less this stack's.", "check_against_measurements": "This method missed its check: for six elements, differences between mean shifts were 0.32 V off, where 0.25 was allowed and predicting no change gives 0.44. That supports a large change's direction, and not its size. The other quantities are unchecked. No measured shift was compared for Ba. No measured shift was compared for Ca.", "limits": "There is no silicon channel, gate metal or fixed charge, and the layer was put at the interface by hand. The potentials have no explicit long-range electrostatics. PET-MAD's energies favour large dipoles more than r²SCAN's do, so it probably exaggerates differences between layers. The slab's free faces can set its gap. The melt's height is fixed by an assumed volume for each oxide, which the added thickness mostly repeats.", "note": "This is one small glass. Its step scatters from glass to glass by 0.6 to 1.2 V, depending on the layer, so only the mean of many is a prediction. A state's shares are as the DFT code divides it among the atoms, and another division would give other shares.", "zero_of_the_shifts": "The blank only adds HfO₂ to HfO₂, which should shift nothing, yet its vacuum step lies 0.26 ± 0.05 V from that of the stack with no layer, for an unknown cause. So the zero of these shifts is unsure by about that much, and those from the blank were mostly more negative than the measured ones.", "threshold_shift_of_all_cells_V": {"mean": -1.33, "standard_error": 0.085, "cells": 128, "mean_from_the_stack_with_no_layer": -1.065}, "r2SCAN": {"vacuum_step_hafnia_less_silica_eV": -0.475, "slab_gap_eV": 3.665, "highest_filled_state_shares": {"O": 0.93, "Si": 0.0, "Hf": 0.05, "Ba": 0.02, "Ca": 0.0}, "lowest_empty_state_shares": {"O": 0.61, "Si": 0.1, "Hf": 0.1, "Ba": 0.16, "Ca": 0.03}, "threshold_shift_V": -1.17, "largest_force_left_eV_per_angstrom": 0.071, "dopants": {"Ba": {"effective_coordination_number": 4.7, "oxygen_bond_angstrom": 2.654, "share_of_its_oxygens_on_Si": 0.55, "share_of_its_oxygens_on_Hf": 0.45}, "Ca": {"effective_coordination_number": 4.06, "oxygen_bond_angstrom": 2.289, "share_of_its_oxygens_on_Si": 0.78, "share_of_its_oxygens_on_Hf": 0.22}}, "Si_O_Si_bridges": 43, "oxygens_on_one_Si": 10, "O_O_bonds": 0}, "structure_from_the_learned_potentials": {"cell_angstrom": [10.5, 10.5, 29.0], "elements": "O Si Si O O Si Si O O Si O O Si O O O O O Si O O O O O O O O O Si O O Si O O O Si Si O O O Si O O O Si O O Si O O Si Si Si O Si O O O O Si O O Si Si Si O Si Si O O O O O O Hf O Hf Hf O O O O Hf Hf O Hf O O O O O O Hf Hf O O Hf Hf O O Hf O O Hf Hf O O O O Hf Hf O O Hf O O Hf O O O O O Hf O O Hf O Hf O Hf O O O O Hf O O O Hf O O O O Hf Ba Ba O Ca Ba Ba O O O O O O Ca Ba Ba O", "tags": "0111010000010110100011110101010100000000111101111010001110010101110110011122112221212211122212112211221222211112112111221212121112222212112211211111111111111111", "positions_angstrom": [[0.079, 10.281, 7.521], [9.5, 3.591, 13.08], [8.232, 6.346, 12.108], [0.645, 3.563, 9.642], [1.404, 2.57, 7.318], [0.289, 2.2, 10.487], [5.028, 10.358, 6.886], [2.867, 2.865, 5.208], [10.083, 4.404, 7.541], [9.795, 4.608, 5.93], [2.537, 8.238, 8.29], [8.882, 4.883, 12.251], [1.362, 2.436, 5.696], [9.548, 9.306, 11.918], [4.199, 1.639, 10.192], [9.0, 10.304, 5.362], [6.628, 6.119, 11.918], [5.268, 10.115, 8.465], [1.043, 3.939, 8.117], [8.203, 4.44, 5.579], [4.89, 9.718, 11.042], [2.896, 3.913, 11.155], [1.697, 1.54, 10.847], [8.664, 7.28, 13.363], [4.459, 1.349, 6.582], [6.833, 3.739, 20.173], [0.972, 0.906, 5.306], [3.892, 6.17, 11.963], [0.024, 10.211, 5.884], [0.027, 8.82, 14.458], [4.045, 9.175, 6.353], [5.306, 0.38, 9.966], [6.815, 3.069, 7.362], [0.403, 8.743, 5.363], [2.076, 5.134, 7.723], [9.358, 0.05, 8.574], [3.682, 5.298, 7.945], [0.218, 3.483, 5.169], [10.279, 6.094, 5.48], [7.656, 1.917, 5.243], [3.164, 5.471, 10.689], [8.114, 9.875, 13.884], [8.312, 2.781, 13.823], [8.797, 7.044, 10.743], [0.621, 7.326, 6.103], [4.218, 5.352, 9.469], [9.919, 2.594, 11.795], [4.478, 9.392, 12.584], [2.985, 9.12, 12.924], [2.228, 7.192, 5.892], [9.512, 8.492, 10.54], [4.264, 2.882, 6.054], [7.805, 0.562, 6.108], [8.265, 0.832, 7.653], [3.948, 1.31, 14.18], [6.691, 1.057, 10.434], [9.844, 1.199, 9.644], [6.435, 10.212, 6.103], [4.238, 3.925, 7.311], [9.264, 8.854, 13.486], [4.31, 6.599, 7.191], [0.542, 8.4, 10.07], [3.308, 7.849, 6.901], [3.102, 2.257, 11.216], [1.287, 7.494, 8.988], [8.736, 9.304, 9.37], [7.058, 3.302, 5.791], [5.298, 6.496, 12.816], [1.884, 6.291, 10.047], [5.545, 3.432, 5.174], [0.199, 7.421, 7.687], [0.209, 4.013, 14.05], [9.65, 7.194, 20.143], [4.306, 2.005, 18.203], [4.09, 3.726, 22.305], [0.208, 3.728, 23.779], [5.641, 8.923, 19.668], [3.025, 7.188, 18.035], [5.506, 5.48, 21.822], [2.976, 5.475, 22.017], [2.65, 0.224, 23.828], [7.067, 2.206, 18.144], [6.754, 1.974, 23.406], [0.491, 5.482, 19.654], [8.228, 5.476, 22.017], [6.755, 8.974, 23.406], [1.798, 9.21, 17.867], [1.819, 1.974, 18.046], [1.612, 7.227, 19.53], [7.9, 7.224, 23.829], [5.459, 3.728, 23.777], [5.503, 1.978, 21.82], [3.005, 3.684, 18.585], [1.505, 8.973, 23.407], [8.195, 7.114, 16.43], [9.642, 3.724, 20.229], [1.505, 5.474, 23.408], [4.092, 7.226, 22.306], [9.555, 8.969, 18.238], [4.276, 5.403, 18.092], [1.505, 1.975, 23.405], [0.209, 0.228, 23.779], [1.748, 5.208, 17.946], [9.342, 3.725, 22.305], [9.341, 7.227, 22.306], [0.208, 7.23, 23.781], [0.254, 1.979, 21.822], [9.598, 2.08, 18.187], [9.615, 0.27, 20.127], [8.277, 7.234, 18.404], [5.645, 5.492, 19.675], [2.977, 8.974, 22.017], [4.314, 7.21, 20.081], [8.263, 3.734, 18.775], [7.9, 0.224, 23.828], [1.622, 3.698, 20.019], [8.25, 0.232, 18.41], [4.309, 3.75, 20.16], [2.65, 7.222, 23.83], [2.976, 1.977, 22.016], [6.82, 7.168, 19.868], [8.227, 8.976, 22.017], [3.042, 0.248, 18.484], [2.651, 3.724, 23.831], [1.637, 0.225, 19.93], [9.34, 0.226, 22.304], [4.281, 0.184, 20.125], [5.709, 1.994, 19.693], [6.765, 0.26, 19.86], [4.09, 0.226, 22.304], [5.458, 0.23, 23.778], [0.256, 5.48, 21.823], [8.227, 1.976, 22.015], [5.458, 7.229, 23.781], [0.476, 8.98, 19.616], [0.255, 8.979, 21.821], [2.601, 7.057, 16.09], [9.565, 5.406, 18.213], [6.755, 5.474, 23.407], [5.505, 8.978, 21.822], [4.32, 8.967, 18.054], [7.049, 8.965, 18.183], [7.901, 3.724, 23.83], [0.461, 1.946, 19.694], [2.923, 4.561, 14.449], [6.527, 3.928, 15.754], [3.327, 2.002, 12.791], [7.349, 0.979, 12.665], [10.403, 6.308, 15.799], [10.292, 1.189, 15.702], [5.415, 8.11, 13.063], [5.074, 0.198, 13.528], [2.852, 0.632, 15.123], [5.241, 5.654, 14.159], [8.196, 0.337, 16.473], [7.031, 5.25, 18.123], [2.202, 8.98, 14.977], [7.523, 3.38, 9.455], [6.562, 8.938, 15.716], [4.675, 2.571, 14.856]]}, "structure_after_r2SCAN": {"cell_angstrom": [10.5, 10.5, 29.0], "elements": "O Si Si O O Si Si O O Si O O Si O O O O O Si O O O O O O O O O Si O O Si O O O Si Si O O O Si O O O Si O O Si O O Si Si Si O Si O O O O Si O O Si Si Si O Si Si O O O O O O Hf O Hf Hf O O O O Hf Hf O Hf O O O O O O Hf Hf O O Hf Hf O O Hf O O Hf Hf O O O O Hf Hf O O Hf O O Hf O O O O O Hf O O Hf O Hf O Hf O O O O Hf O O O Hf O O O O Hf Ba Ba O Ca Ba Ba O O O O O O Ca Ba Ba O", "tags": "0111010000010110100011110101010100000000111101111010001110010101110110011122112221212211122212112211221222211112112111221212121112222212112211211111111111111111", "positions_angstrom": [[0.079, 10.281, 7.521], [9.464, 3.606, 13.005], [8.1, 6.268, 11.969], [0.609, 3.555, 9.622], [1.404, 2.57, 7.318], [0.282, 2.185, 10.457], [5.028, 10.358, 6.886], [2.867, 2.865, 5.208], [10.083, 4.404, 7.541], [9.795, 4.608, 5.93], [2.537, 8.238, 8.29], [8.749, 4.796, 12.08], [1.362, 2.436, 5.696], [9.527, 9.206, 11.881], [4.188, 1.736, 10.074], [9.0, 10.304, 5.362], [6.496, 5.976, 11.817], [5.268, 10.115, 8.465], [1.043, 3.939, 8.117], [8.203, 4.44, 5.579], [4.341, 9.762, 10.895], [2.794, 3.86, 11.062], [1.679, 1.455, 10.668], [8.476, 7.2, 13.248], [4.459, 1.349, 6.582], [6.178, 3.304, 19.912], [0.972, 0.906, 5.306], [3.749, 6.096, 11.915], [0.024, 10.211, 5.884], [-0.293, 8.81, 14.459], [4.045, 9.175, 6.353], [5.143, 0.343, 9.977], [6.815, 3.069, 7.362], [0.403, 8.743, 5.363], [2.076, 5.134, 7.723], [9.358, 0.05, 8.574], [3.682, 5.298, 7.945], [0.218, 3.483, 5.169], [10.279, 6.094, 5.48], [7.656, 1.917, 5.243], [3.056, 5.414, 10.639], [7.822, 9.784, 13.66], [8.296, 2.769, 13.759], [8.695, 7.009, 10.642], [0.621, 7.326, 6.103], [4.171, 5.354, 9.47], [10.028, 2.6, 11.811], [4.187, 9.286, 12.444], [2.8, 8.798, 12.966], [2.228, 7.192, 5.892], [9.46, 8.443, 10.489], [4.264, 2.882, 6.054], [7.805, 0.562, 6.108], [8.265, 0.832, 7.653], [3.812, 1.243, 14.078], [6.518, 0.866, 10.629], [9.768, 1.213, 9.651], [6.435, 10.212, 6.103], [4.238, 3.925, 7.311], [9.027, 8.799, 13.379], [4.31, 6.599, 7.191], [0.503, 8.39, 10.045], [3.308, 7.849, 6.901], [3.037, 2.222, 11.115], [1.272, 7.496, 8.978], [8.718, 9.288, 9.319], [7.058, 3.302, 5.791], [5.167, 6.502, 12.646], [1.798, 6.259, 10.004], [5.545, 3.432, 5.174], [0.199, 7.421, 7.687], [0.087, 4.203, 13.97], [8.979, 6.735, 19.864], [3.659, 1.576, 17.969], [3.42, 3.286, 22.033], [-0.462, 3.288, 23.507], [5.02, 8.518, 19.406], [2.47, 6.774, 17.879], [4.835, 5.041, 21.55], [2.306, 5.036, 21.745], [1.98, -0.216, 23.556], [6.468, 1.697, 17.966], [6.084, 1.535, 23.133], [-0.16, 5.06, 19.382], [7.557, 5.036, 21.745], [6.084, 8.534, 23.133], [1.17, 8.826, 17.572], [1.171, 1.553, 17.777], [0.95, 6.829, 19.264], [7.229, 6.784, 23.557], [4.789, 3.289, 23.505], [4.833, 1.538, 21.548], [2.374, 3.264, 18.305], [0.835, 8.533, 23.135], [7.54, 6.612, 16.161], [8.993, 3.296, 19.966], [0.834, 5.034, 23.136], [3.421, 6.786, 22.034], [8.955, 8.455, 17.926], [3.684, 4.966, 17.783], [0.834, 1.535, 23.133], [-0.461, -0.212, 23.506], [1.169, 4.865, 17.682], [8.672, 3.286, 22.033], [8.671, 6.787, 22.033], [-0.462, 6.79, 23.509], [-0.416, 1.539, 21.55], [8.979, 1.679, 17.944], [8.968, -0.182, 19.826], [7.616, 6.781, 18.17], [5.005, 5.047, 19.419], [2.307, 8.535, 21.745], [3.645, 6.766, 19.768], [7.62, 3.276, 18.534], [7.23, -0.216, 23.556], [0.971, 3.287, 19.715], [7.607, -0.186, 18.166], [3.649, 3.339, 19.88], [1.979, 6.782, 23.558], [2.306, 1.537, 21.744], [6.154, 6.748, 19.622], [7.556, 8.536, 21.745], [2.411, -0.156, 18.249], [1.98, 3.285, 23.559], [0.991, -0.196, 19.675], [8.67, -0.214, 22.032], [3.64, -0.243, 19.875], [5.061, 1.548, 19.444], [6.119, -0.197, 19.631], [3.42, -0.214, 22.032], [4.788, -0.21, 23.506], [-0.414, 5.04, 21.551], [7.557, 1.537, 21.743], [4.788, 6.789, 23.509], [-0.173, 8.567, 19.339], [-0.415, 8.539, 21.549], [2.229, 6.776, 15.867], [8.952, 4.943, 17.916], [6.085, 5.034, 23.135], [4.835, 8.539, 21.55], [3.698, 8.59, 17.808], [6.436, 8.536, 17.915], [7.23, 3.284, 23.558], [-0.17, 1.528, 19.439], [2.752, 4.649, 14.551], [6.506, 4.255, 15.398], [3.191, 1.912, 12.676], [6.868, 1.073, 12.958], [10.01, 6.312, 15.723], [9.795, 0.922, 15.568], [5.336, 8.114, 12.65], [4.8, 0.023, 13.417], [2.693, 0.596, 15.016], [5.082, 5.879, 14.102], [7.665, -0.061, 16.237], [6.428, 4.849, 17.917], [1.929, 8.879, 14.976], [7.448, 3.1, 9.54], [6.121, 8.598, 15.39], [4.786, 2.416, 14.589]]}, "run_times": ["melt and quench of 2 cells with the learned potential PET-MAD, 64 runs (160 atoms): 2,040 to 4,809 s each on 4 vCPUs (AMD EPYC, Intel Xeon).", "r²SCAN relaxation, 128 runs (160 atoms): 93 to 1,182 s each on 16 vCPUs (AMD EPYC, Intel Xeon).", "HSE06 single point, 4 runs (160 atoms): 399 to 710 s each on 16 vCPUs (AMD EPYC, Intel Xeon)."]}